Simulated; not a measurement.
{"property": "capture of carriers at a defect's level", "host": "β-Ga₂O₃", "formula": "Ga2O3", "space_group": "C2/m", "defect": "Al on a site of Ga next to C on a site of O", "symbol": "Al_Ga–C_O", "level": "(+2/+1)", "lies_on": "site 2 of Ga's 2 kinds (6 O at a mean 2.00 Å in the crystal) and site 3 of O's 3 kinds (3 Ga at a mean 1.87 Å in the crystal)", "method": "Every value is calculated by DFT, and not measured, in our plane-wave PAW DFT code. Each is under its method's name: the screened hybrid HSE06; DD-r²SCAN, which is r²SCAN with a share of 1/ε∞ = 0.265 of unscreened exact exchange; the middle-range hybrid HISS; or plain r²SCAN, whose gap is too narrow. The cell has 170 sites, on r²SCAN's lattice, with one mean-value k-point and smooth cutoffs centred on 510 eV (HSE06 and HISS) and 540 eV (DD-r²SCAN and r²SCAN). Each charge's start came from a search of many sites, shapes and spins in r²SCAN and HSE06, on an earlier build. HSE06 relaxed those starts. To find two states that a downhill path joins, one charge's structure is then given the other charge and relaxed. Each method relaxed both states at those spins, and followed each along the line through the minima, with closed shells kept unpolarised. Lower electronic states were searched for at both minima's structures, and not at the other points. The points take a looser SCF tolerance than the default, which moved a test's energy by under 0.2 meV. Where the carrier leaves its orbital on the defect, the difference of the two curves is extended as a straight line. Levels have Kumagai and Oba's correction (Phys. Rev. B 89, 195205), and count from that method's own band edges. The ions beyond the cell are added, as a second vibration that a point charge displaces, to the relaxation energies, Huang–Rhys factors, light, barriers and cross-sections. Cross-sections follow Alkauskas, Yan and Van de Walle (Phys. Rev. B 90, 075202), on each method's anharmonic curves. All take HSE06's electron–phonon coupling with the bands within 26 meV of the edge, uncorrected for the cell's charge, and a point charge's Sommerfeld factor at HSE06's harmonic mean mass. That analysis is by our own code. There is no spin–orbit coupling, dispersion term, vibrational entropy or narrowing of the gap by vibrations.", "lab_check": {"result": "This kind missed most of the marks that were set before it was compared with measurements. Only its levels passed. The figures are HSE06's, mostly for Si, Ge and GaN, and no gate oxide or silicon nitride was checked.", "levels": "Passed in HSE06 and DD-r²SCAN, and missed in the other two. 55 of 57 were found, and missed by 0.13 eV on average (10% of the gap), and by up to 0.67. DD-r²SCAN's missed by 0.13, HISS's by 0.18 and r²SCAN's by 0.28. Differences within a host missed by 0.14 eV, which is 90% of their mean size, though those over 0.2 eV had the right sign in 93% of pairs. The only three in oxides (Ga₂O₃ and ZnO) were all about 0.4 eV too shallow (34 to 71% of their depth). HSE06's gaps of GaN and AlN are 8% too narrow, and the other hybrids' 5 to 16% too wide. Oxides' gaps may be further off.", "relaxation_energies": "Missed. 20 were too large by 0.17 eV on average (53% of the measured mean), as an offset and not a factor, and the other hybrids' were larger still. In GaN about 0.07 eV of that comes from how the measured ones are defined. Changes within a host were good to 28%, and those over 0.1 eV had the right sign in 96% of pairs. Ten phonon energies were 37% too low, largely as they leave out the ions beyond the cell.", "light": "Missed. All 16 energies were too low, by 0.45 eV on average (17%; DD-r²SCAN's missed by 12% and HISS's by 11%) and by up to 1.3 in ZnO, though changes over 0.2 eV within a host all had the right sign. Ten widths in GaN were within 11% on average, but their order was unreliable.", "cross_sections": "Missed badly. 30 of 44 got a value. The 16 that release under three times their relaxation energy were off by a median factor of 10, and by up to 10⁵. The other 14 were off by a median factor of about 6,000, and by up to 10¹⁰ or more, nearly all too low, as were all 7 at attractive centres.", "barriers": "Missed. The cross-sections' own had a value for only 11, which missed by 0.02 eV on average, or as much as their size. Of the 16 classical barriers on the curves, 8 were under 0.1 eV, and the rest were 0.12 to 2.3 eV. So a high barrier or a small cross-section here doesn't show that the real capture is slow."}, "known_error": "A random sample, of 69 levels of 25 defects, was repeated in HSE06 in a cell about twice as large, at one k-point. In gaps over 2 eV the levels moved by 0.3% of the gap on average, the relaxation energies by 1.5% of their mean and the barriers by 5% of theirs. In narrower gaps those were 1.3%, 7% and 27%, the last mostly in a few cases. Cross-sections typically moved under twofold, but at worst by over 10⁵ (in Ge). By the later, fuller set of those repeats, about one in nine distances between the minima, and one in seven Huang–Rhys factors, moved by 10% or more. Searching 26 crossings in all coordinates changed their barriers by about 20% of their mean, and lowered 5 by over 0.1 eV. In a small cell, VASP's HSE06 repeated 172 sums of the two relaxation energies to 0.3% of their mean in the wider gaps, and to 0.5% in the narrower. In one more it ended in another electronic state, and was 55% higher. A barrier that rests on an extended curve is rough. Searching 61 defects again, with three times the random moves, found a lower state at 7 of their 183 stable charges (4%).", "definitions": "Q is the mass-weighted distance along the straight line from the higher charge's minimum (x = 0) to the lower's (x = 1). A charge's relaxation energy is its energy at the other's structure above its own minimum. Its phonon energy is from the cell's curvature along Q about that minimum, and its Huang–Rhys factor counts the phonons in its relaxation. A barrier on the curves is the least classical energy at which the two states meet, with the carrier at its band's edge. Tunnelling or a crossing off the line can make a real activation energy far lower, and a repulsive centre's field adds to it. Marcus's is (released − λ)²/4λ, for the mean relaxation energy λ, where the two are within twofold. A capture is inverted if it releases more than the final charge's relaxation energy. Light's energies are vertical ones, between the level and that band's edge. They're given where they lie in the gap and both charges keep the carrier on the defect, and don't show that it glows. A width is at half height, for a Gaussian. It takes one vibration along the line for all those in the cell, and so is narrower than they would give wherever soft and stiff ones both take part. A cross-section is for direct capture by many phonons alone, into one final structure, and is the coefficient over √(3kT/m), with the density-of-states mass. It leaves out capture through excited or hydrogen-like states, other vibrations, Auger capture and light, so a real one can be far larger. The carrier is taken to be in its band, though many oxides trap holes by themselves. A host's atom between the sites, with an empty site beside it, has sometimes just swung aside by about 1 Å, with its bonds whole. A small v is a vacancy.", "notes_with_values_in_HSE06_unless_they_name_another_method": ["In this host HSE06 traps a hole with no defect, about 0.24 eV from its band's edge. So a defect binds one only by as much as its level is deeper than that.", "Some of these results are doubtful; see the notes after them."], "band_gap_eV": {"HSE06": 4.21, "DD-r²SCAN": 5.54, "HISS": 5.39, "r²SCAN": 3.02}, "level_above_valence_band_eV": {"HSE06": 1.49, "DD-r²SCAN": 2.07, "HISS": 2.08, "r²SCAN": 0.58}, "distance_between_the_minima_u½Å": {"HSE06": 3.0, "DD-r²SCAN": 2.97, "HISS": 2.97, "r²SCAN": 2.93}, "longest_move_of_an_atom_Å": {"HSE06": 0.24, "DD-r²SCAN": 0.24, "HISS": 0.24, "r²SCAN": 0.24}, "part_of_each_relaxation_energy_from_ions_beyond_the_cell_eV": 0.3, "states": [{"charge": 2, "net_spin_μB": 0, "structure_in_HSE06": "One Al lies 0.36 Å from a 6-fold site of Ga, with 5 O at 1.78 to 2.01 Å. One C lies 0.93 Å from a 3-fold site of O, with 1 O at 1.30 Å and 2 Ga at 2.00 Å. Those two atoms are 2.73 Å apart. Of the host's other atoms, these have drawn apart: Ga–O from 1.94 to 2.53 Å.", "relaxation_energy_eV": {"HSE06": 1.46, "DD-r²SCAN": 1.58, "HISS": 1.66, "r²SCAN": 1.18}, "phonon_energy_meV": {"HSE06": 34, "DD-r²SCAN": 36, "HISS": 37, "r²SCAN": 32}, "Huang_Rhys_factor": {"HSE06": 38.0, "DD-r²SCAN": 39.0, "HISS": 41.0, "r²SCAN": 31.0}}, {"charge": 1, "net_spin_μB": 1, "structure_in_HSE06": "One Al lies on a 6-fold site of Ga, with 5 O at 1.84 to 2.01 Å and 1 C at 2.32 Å. One C lies 0.75 Å from a 3-fold site of O, with 1 O at 1.45 Å, 2 Ga at 1.96 to 1.97 Å and 1 Al at 2.32 Å. Those two atoms are 2.32 Å apart.", "relaxation_energy_eV": {"HSE06": 1.64, "DD-r²SCAN": 1.71, "HISS": 1.74, "r²SCAN": 1.51}, "phonon_energy_meV": {"HSE06": 36, "DD-r²SCAN": 37, "HISS": 38, "r²SCAN": 35}, "Huang_Rhys_factor": {"HSE06": 41.0, "DD-r²SCAN": 42.0, "HISS": 42.0, "r²SCAN": 39.0}}], "electron_capture": {"reaction": "Al_Ga–C_O(+2) + e⁻ → Al_Ga–C_O(+1)", "centre": "attractive", "energy_released_eV": {"HSE06": 2.71, "DD-r²SCAN": 3.47, "HISS": 3.31, "r²SCAN": 2.45}, "Marcus's_barrier_eV": {"HSE06": 0.22, "DD-r²SCAN": 0.51, "HISS": 0.38, "r²SCAN": 0.22}, "emitted_light_eV": {"HSE06": 1.08, "DD-r²SCAN": 1.77, "HISS": 1.57, "r²SCAN": 0.93}, "its_width_at_0_K_eV": {"HSE06": 0.62, "DD-r²SCAN": 0.64, "HISS": 0.64, "r²SCAN": 0.61}, "absorbed_light_that_frees_the_carrier_eV": {"HSE06": 4.18, "DD-r²SCAN": 5.05, "HISS": 4.97}, "doubts_on_the_cross_section": "With the coupling at Al_Ga–C_O(+2) instead, HSE06 gives 2.7e-19 cm². An attractive centre often captures much faster through its hydrogen-like states.", "direct_multiphonon_cross_section_at_300_K_cm²": {"HSE06": 6.6e-16, "DD-r²SCAN": 3.6e-19, "HISS": 4.7e-18, "r²SCAN": 2e-15}, "its_range_among_the_hybrids_in_decades": 3.3, "in_HSE06": {"coupling_eV_per_u½Å": 0.025, "coupling_taken_at": "Al_Ga–C_O(+1)", "Sommerfeld_factor_at_300_K": 15.0, "coefficient_at_300_K_cm³_per_s": 1.5e-08, "cross_section_cm²": {"150 K": 3.5e-16, "450 K": 1.3e-15}, "its_activation_energy_near_300_K_eV": 0.04}}, "hole_capture": {"reaction": "Al_Ga–C_O(+1) + h⁺ → Al_Ga–C_O(+2)", "centre": "repulsive", "energy_released_eV": {"HSE06": 1.49, "DD-r²SCAN": 2.07, "HISS": 2.08, "r²SCAN": 0.58}, "barrier_on_the_curves_eV": {"HSE06": 0.0, "DD-r²SCAN": 0.05, "HISS": 0.03}, "Marcus's_barrier_eV": {"HSE06": 0.0, "DD-r²SCAN": 0.03, "HISS": 0.02, "r²SCAN": 0.11}, "emitted_light_eV": {"DD-r²SCAN": 0.49, "HISS": 0.42}, "absorbed_light_that_frees_the_carrier_eV": {"HSE06": 3.13, "DD-r²SCAN": 3.78, "HISS": 3.82, "r²SCAN": 2.09}, "doubts_on_the_cross_section": "A point charge overstates the repulsion of so heavy or weakly screened a carrier.", "direct_multiphonon_cross_section_at_300_K_cm²": {"HSE06": 3e-20, "DD-r²SCAN": 8e-21, "HISS": 1.2e-20, "r²SCAN": 6.5e-22}, "its_range_among_the_hybrids_in_decades": 0.6, "in_HSE06": {"coupling_eV_per_u½Å": 0.0074, "coupling_taken_at": "Al_Ga–C_O(+2)", "Sommerfeld_factor_at_300_K": 1.4e-05, "coefficient_at_300_K_cm³_per_s": 1.8e-13, "cross_section_cm²": {"150 K": 1.1e-21, "450 K": 1.2e-19}, "its_activation_energy_near_300_K_eV": 0.1}}, "agreement_between_methods": {"the_level_lies": {"in the gap's lower half": "HSE06, DD-r²SCAN, HISS and r²SCAN"}, "the_lower_barrier_on_the_curves_is": {"the hole's": "HSE06, DD-r²SCAN and HISS", "neither, within 0.05 eV or both too high": "r²SCAN"}, "the_electron's_capture_is": {"inverted": "HSE06, DD-r²SCAN, HISS and r²SCAN"}, "the_hole's_capture_is": {"inverted": "HSE06, DD-r²SCAN and HISS", "not inverted": "r²SCAN"}, "range_of_λ_among_the_hybrids_as_percent_of_its_mean": 9}, "atoms_in_HSE06": {"orbital_that_takes_the_carrier": "By Löwdin's projections at x = 0.5 and one k-point, which can make like atoms differ, it has 58% on C1 (mostly p) and 11% on O1 (mostly p), and 1% on the half of the atoms that is furthest from the defect.", "bonds_and_near_distances_that_change_most_Å_from_+2_to_+1": ["Al1–C1 2.725 → 2.316", "Ga4–O1 2.531 → 2.285", "O1–C1 1.300 → 1.449", "Ga5–O1 2.073 → 1.996", "Ga3–O1 2.057 → 1.991", "O2–Al1 1.780 → 1.840"], "columns": "atom | place at x = 0, in Å from the defect's middle | move to x = 1, in Å | moments at x = 0 and 1, in μB | Bader charges likewise", "nearest_atoms": ["Al1 | 1.34 0.00 -0.24 | -0.17 0.01 0.04 | 0.00 0.09 | 2.57 2.56", "C1 | -1.34 0.00 0.24 | 0.22 0.01 -0.11 | 0.00 0.54 | 0.13 -0.50", "O1 | -1.24 0.01 1.54 | -0.08 0.00 0.03 | 0.00 0.08 | -1.28 -1.24", "O2 | 3.01 0.00 0.38 | -0.09 0.00 0.01 | 0.00 0.00 | -1.48 -1.46", "O3 | 1.20 1.41 -1.38 | 0.03 0.02 0.01 | 0.00 0.02 | -1.46 -1.46", "O4 | 1.22 -1.42 -1.39 | 0.01 -0.01 0.01 | 0.00 0.01 | -1.46 -1.45", "O5 | 0.91 -1.43 1.07 | -0.01 -0.04 0.05 | 0.00 0.03 | -1.42 -1.41", "Ga1 | -1.95 1.61 -0.78 | 0.06 -0.04 0.00 | 0.00 0.04 | 1.84 1.81", "Ga2 | -1.92 -1.61 -0.80 | 0.04 0.05 0.01 | 0.00 0.04 | 1.84 1.81", "O6 | 0.89 1.43 1.08 | 0.00 0.05 0.05 | 0.00 0.03 | -1.41 -1.41", "Ga3 | -0.34 -1.63 2.41 | -0.09 0.06 -0.02 | 0.00 0.01 | 1.97 1.97", "Ga4 | -3.76 0.02 1.84 | 0.15 -0.01 -0.06 | 0.00 0.01 | 2.01 2.03", "Ga5 | -0.35 1.66 2.42 | -0.09 -0.07 -0.02 | 0.00 0.01 | 1.97 1.97"]}, "curves_in_HSE06": {"columns": "x | Q in u½Å | the cell's energy in eV above its own minimum, of Al_Ga–C_O(+2) | of Al_Ga–C_O(+1). Brackets mark a point that the curve leaves out, as one charge's electrons are changing their state there or before it, and a dash one that wasn't obtained.", "points": ["-1.49 | -4.46 | 2.588 | –", "-1.07 | -3.22 | 1.388 | –", "-0.69 | -2.08 | 0.593 | (3.361)", "-0.34 | -1.01 | 0.141 | 2.317", "0.00 | 0.00 | 0.000 | 1.341", "0.25 | 0.75 | 0.078 | 0.768", "0.50 | 1.50 | 0.308 | 0.346", "0.75 | 2.25 | 0.677 | 0.087", "1.00 | 3.00 | 1.167 | 0.000", "1.32 | 3.96 | 1.923 | 0.144", "1.65 | 4.94 | (2.755) | 0.609", "1.97 | 5.92 | – | 1.417", "2.30 | 6.90 | – | 2.464"]}, "host_crystal": {"primitive_cell_Å": ["0.0000 3.0398 0.0000", "-1.3888 0.0000 5.6410", "6.1283 -1.5199 0.0022"], "supercell_matrix": [[-2, -2, -1], [-4, 1, 0], [1, -1, -2]], "nearest_image_Å": 12.6, "means_over_directions_in_r²SCAN": {"optical_permittivity": 3.78, "static_permittivity": 11.0, "mean_longitudinal_optical_phonon_meV": 80}, "masses_of_one_band_and_valley_in_HSE06": {"electron": {"density_of_states": 0.27, "harmonic_mean": 0.27}, "hole": {"density_of_states": 3.7, "harmonic_mean": 3.6}}}, "notes_on_the_results": {"notes_with_values_in_HSE06_unless_they_name_another_method": ["This Al_Ga–C_O(+2) lies 1.18 eV above the lowest that was found at that charge, which lies on site 1 of Ga's 2 kinds (4 O at a mean 1.84 Å in the crystal) and site 1 of O's 3 kinds (3 Ga at a mean 1.91 Å in the crystal) and is no longer the defect as it's named. The level between the two charges' lowest states, which needs a change of site, is at 2.68 eV from the valence band's edge.", "At its own structure Al_Ga–C_O(+2) has a lower electronic state than the one whose values are given: by 0.02 eV in DD-r²SCAN (net spin 0 μB).", "At the other charge's structure Al_Ga–C_O(+2) has a lower electronic state than the one whose values are given: by 0.27 eV in HSE06 (net spin 2 μB), 0.44 eV in DD-r²SCAN (net spin 2 μB), 0.34 eV in HISS (net spin 2 μB) and 0.28 eV in r²SCAN (net spin 2 μB).", "Al_Ga–C_O(+1) is never the lowest charge if another defect of the same atoms counts at +2 (a negative U), by at least 0.23 eV: +2 and 0 are equal at 2.45 eV from the valence band's edge, though their lowest states and its own aren't all on one kind of site.", "In the search for starts this pair at +2 and +1 lay above its separated parts at every Fermi level, so there it isn't bound, and would last only while they can't move."]}, "run_times": ["HSE06 relaxation and search for lower electronic states in our DFT code, 4 runs (170 atoms): 24 to 31 s each on one H100.", "HSE06 in our DFT code: both charges' relaxations, the points of both curves, and the searches for lower electronic states (170 atoms): 249 s on one H100.", "HSE06 relaxation of the perfect supercell, and band edges in the primitive cell, in our DFT code (170 atoms): 19 s on one H200.", "HSE06 electron–phonon couplings with the band edges in our DFT code (170 atoms): 160 s on one H100.", "DD-r²SCAN in our DFT code: both charges' relaxations, the points of both curves, and the searches for lower electronic states (170 atoms): 612 s on one H100.", "DD-r²SCAN relaxation of the perfect supercell, and band edges in the primitive cell, in our DFT code (170 atoms): 17 s on one H200.", "HISS in our DFT code: both charges' relaxations, the points of both curves, and the searches for lower electronic states (170 atoms): 358 s on one H100.", "HISS relaxation of the perfect supercell, and band edges in the primitive cell, in our DFT code (170 atoms): 51 s on one H200.", "r²SCAN in our DFT code: both charges' relaxations, the points of both curves, and the searches for lower electronic states (170 atoms): 1,644 s on 32 vCPUs (AMD EPYC 9755).", "r²SCAN relaxation of the perfect supercell, and band edges in the primitive cell, in our DFT code (170 atoms): 20 s on 32 vCPUs (AMD EPYC)."]}